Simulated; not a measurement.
{"formula": "Cu3NiO(PO4)2", "space_group": "P2_1/c", "property": "relaxed structure and formation energy", "method": {"name": "r²SCAN+U (U = 2.4 eV on Ni)", "program": "dft", "known_error": "On oxides and halides with a U in our tests, it missed measured formation enthalpies by 0.03 eV per atom and volumes by 1% on average. Its competing phases and elements may have used one too. Put on one zero, their energies agreed within 0.13 meV per atom in nine of ten, but about one magnetic run in fifty ended in another state."}, "notes": ["A learned potential took the relaxation's first steps, and DFT finished it. No distortion of lower symmetry was looked for, except any that an order of spins or orbitals brings, so the crystal may be unstable against one.", "The hull is built from a list of measured and predicted phases of these elements, in the same method. Most of those were relaxed by a learned potential and then loosely by DFT, which in a few left the potential's cell as it was.", "The energies of the metals with a U, and of O₂, F₂ and Cl₂, each have a shift that is fitted to measured formation enthalpies.", "A label such as Cu1 counts that element's sites, in the structure's order.", "The formation energy is relative to fcc Cu, Ni's fitted energy, black P (measured enthalpies usually start from red P or else from white P, which lies higher) and O₂'s fitted energy.", "Our list of phases has no other structure of this formula, so none was compared.", "r²SCAN binds monovalent Cu in oxides too weakly against divalent Cu and the metal, by about 0.1 eV for each Cu atom in our test against measurement. So it makes Cu₂O unstable against CuO and Cu, though the real one is stable.", "r²SCAN+U can choose the wrong magnetic order, or give one to a crystal that really has none."], "caution": "Some of these results are doubtful; see the notes after them.", "structure": {"cell": {"a": 8.204, "b": 9.85, "c": 9.764, "beta": 126.4}, "sites": [["Cu", "4e", 0.0761, 0.0495, 0.4006], ["Cu", "4e", 0.2592, 0.1883, 0.2515], ["Cu", "4e", 0.4211, 0.6077, 0.876], ["Ni", "4e", 0.2684, 0.6456, 0.5018], ["P", "4e", 0.0323, 0.1573, 0.8638], ["P", "4e", 0.389, 0.5981, 0.2474], ["O", "4e", 0.0033, 0.7527, 0.2841], ["O", "4e", 0.1076, 0.0181, 0.8519], ["O", "4e", 0.1642, 0.5617, 0.1089], ["O", "4e", 0.1664, 0.636, 0.6548], ["O", "4e", 0.1792, 0.2354, 0.0291], ["O", "4e", 0.3201, 0.0618, 0.4212], ["O", "4e", 0.4146, 0.6784, 0.3943], ["O", "4e", 0.4499, 0.6911, 0.1551], ["O", "4e", 0.486, 0.5307, 0.6958]], "relaxed_in": "r²SCAN+U (U = 2.4 eV on Ni)", "before_relaxation": {"source": "a calculated one from the Materials Project", "space_group": "P2_1/c", "cell": {"a": 8.316, "b": 10.001, "c": 9.884, "beta": 126.37}, "sites": [["Cu", "4e", 0.0783, 0.0552, 0.402], ["Cu", "4e", 0.2595, 0.1884, 0.254], ["Cu", "4e", 0.4178, 0.6072, 0.8755], ["Ni", "4e", 0.2707, 0.6391, 0.5009], ["P", "4e", 0.0332, 0.1597, 0.8661], ["P", "4e", 0.3869, 0.6, 0.2423], ["O", "4e", 0.0063, 0.7455, 0.2799], ["O", "4e", 0.1137, 0.0251, 0.8517], ["O", "4e", 0.1633, 0.5625, 0.1041], ["O", "4e", 0.1629, 0.6329, 0.6509], ["O", "4e", 0.1787, 0.2375, 0.0317], ["O", "4e", 0.3221, 0.0614, 0.4239], ["O", "4e", 0.4116, 0.6771, 0.39], ["O", "4e", 0.446, 0.6946, 0.1506], ["O", "4e", 0.4846, 0.5264, 0.6993]]}}, "values": {"formation_energy_eV_per_atom": -1.702, "energy_above_hull_meV_per_atom": 5, "band_gap_eV": 1.16, "gap_is_direct": false, "least_direct_gap_eV": 1.17, "density_g_per_cm3": 4.76, "volume_Å3_per_atom": 10.58, "magnetic_order": "antiferromagnetic", "kind_of_order_is_decided_in_this_method": true, "net_moment_μB_per_formula_unit": 0.0, "dimensions_of_bonding": 3, "is_polar": false, "nearest_neighbours_Å": {"P–O": 1.51, "Cu–O": 1.89, "Ni–O": 2.01}, "neighbours": {"Cu1": "6 O (4 at 1.89 to 2.09 and 2 at 2.35 to 2.51 Å)", "Cu2": "4 O at 1.89 to 2.07 Å [CuO₄, with angles of 89 to 157°]", "Cu3": "6 O (5 at 1.91 to 2.25 and 1 at 2.72 Å) [1 more O at 3.04 Å]", "Ni": "6 O at 2.01 to 2.21 Å [NiO₆ octahedron, angles 79 to 101°]", "P1 and P2": "4 O at 1.51 to 1.57 Å", "O1 and O8": "1 P at 1.56 to 1.57 Å, 2 Cu (1 at 1.99 to 2.07 and 1 at 2.51 to 2.72 Å) and 1 Ni at 2.10 to 2.21 Å", "O2, O4 and O7": "1 P at 1.54 Å, 1 Ni at 2.03 to 2.10 Å and 1 Cu at 1.94 to 2.12 Å", "O3": "1 P at 1.55 Å and 2 Cu at 1.92 and 2.03 Å", "O5": "1 P at 1.53 Å and 2 Cu at 1.92 and 2.35 Å", "O6": "4 Cu (2 at 1.89, 1 at 1.91 and 1 at 2.03 Å)", "O9": "1 P at 1.51 Å, 1 Ni at 2.01 Å and 1 Cu at 2.25 Å"}, "shortest_distances_of_other_pairs_Å": {"Cu–Cu": 2.89, "Cu–P": 2.91, "Cu–Ni": 3.1}, "lowest_mixture_of_other_formulas": [{"formula": "Cu3(PO4)2", "space_group": "P-1", "share_of_atoms": 0.433, "formation_energy_eV_per_atom": -1.758, "structure_is_from": "the Materials Project"}, {"formula": "CuNi2(PO4)2", "space_group": "P2_1/c", "share_of_atoms": 0.433, "formation_energy_eV_per_atom": -1.919, "structure_is_from": "the Materials Project"}, {"formula": "CuO", "space_group": "C2/c", "share_of_atoms": 0.133, "formation_energy_eV_per_atom": -0.845, "structure_is_from": "the Materials Project"}], "energy_above_that_mixture_meV_per_atom": 5}, "notes_on_the_results": {"notes": ["Through its 6 O, Cu1 shares edges with 2 Cu, 1 Ni and 1 P, and corners with 3 Cu (Cu–O–Cu 118 to 127°) and 3 P. Through its 4 O, Cu2 shares edges with 2 Cu, and corners with 2 Cu (Cu–O–Cu 106 to 127°), 2 Ni and 3 P. Through its 6 O, Cu3 shares edges with 2 Cu and 2 Ni, and corners with 3 Cu (Cu–O–Cu 106 to 125°) and 4 P. Through its 6 O, Ni shares edges with 3 Cu, and corners with 2 Cu and 6 P. Through its 4 O, P1 shares an edge with 1 Cu, and corners with 4 Cu and 3 Ni. Through its 4 O, P2 shares corners with 6 Cu and 3 Ni.", "The relaxed crystal is itself among the listed phases, one from the Materials Project, and the Materials Project or the COD lists a sample in its space group.", "Occupations of the d shells' natural orbitals, out of 1 for each spin, with U = 2.4 eV on Ni: Ni, majority 1.00 × 3, 0.99 × 2 and minority 1.00 × 3, 0.12, 0.11.", "The band gap is indirect, from a point near k = (0.2, 0.11, −0.33) to the zone-boundary point k = (0, 0.5, 0.5). The least direct gap lies at the zone-boundary point k = (0, 0, 0.5). Here k is in the reciprocal axes of the conventional cell.", "The crystal has moments on Cu, which has no U, and in our tests on such compounds the gap in r²SCAN+U was typically a third of HSE06's."]}, "run_times": {"relaxation_and_ground_state": ["The learned potential PET-OMat, first guess at the structure, which DFT may not use (60 atoms): 13 s on 4 vCPUs (AMD EPYC).", "r²SCAN+U single point, 82 runs: from 22 s (60 atoms, 36 k-points, light settings) to 4.0 min (60 atoms, 64 k-points, spin-polarised) on 16 vCPUs (AMD EPYC), summing to 2.0 h.", "r²SCAN+U relaxation, 4 runs (60 atoms, spin-polarised): from 73 s (16 k-points, 6 steps) to 2.1 min (36 k-points, 7 steps) on 16 vCPUs (AMD EPYC), summing to 7.1 min.", "r²SCAN+U single point with band energies, 3 runs (60 atoms, 60 k-points, spin-polarised): from 2.1 min (bands at 15 k-points) to 4.0 min (bands at 97 k-points) on 16 vCPUs (AMD EPYC), summing to 9.8 min.", "Together these used 36 vCPU-hours."]}}